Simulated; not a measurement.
{"material": "amorphous Si₆₅B₃₅ oxynitride with 55% N", "nominal_atomic_percent": {"B": 14.4, "N": 32.38, "O": 26.49, "Si": 26.73}, "how_its_cells_were_made": "The learned potential PET-MAD-S 1.6 cooled 6 melts of about 100 atoms (starting temperature 3800 to 4300 K) at 100 to 120 K/ps, with its pressure corrected to DFT's, to 45% of their starting temperature, and then to 300 K in a few ps. VASP, in r²SCAN+rVV10 without spin, then relaxed each glass's atoms and volume at 0 K. Springs kept the hot anions from pairing. So fast a quench leaves more disorder than a real glass has, and the composition may really crystallise or unmix.", "caution": "Some of these results are doubtful; see the notes after them.", "cell": "Number 3 of 6. One cell's values scatter about the glass's.", "atoms_in_the_cell": {"B": 15, "N": 33, "O": 27, "Si": 27}, "structure": {"method": "A learned potential's quench, last relaxed in r²SCAN+rVV10 by our DFT code.", "cubic_cell_side_angstrom": 11.032, "positions_angstrom": {"B": [[10.6, 3.38, 0.85], [1.8, 7.66, 2.43], [7.54, 7.04, 9.94], [8.27, 1.48, 4.99], [9.79, 2.98, 7.83], [7.38, 9.04, 8.6], [2.36, 7.94, 4.95], [2.78, 5.81, 4.01], [0.21, 7.8, 7.53], [10.48, 5.32, 7.2], [3.72, 4.15, 10.44], [7.84, 2.34, 9.11], [8.26, 10.48, 1.69], [7.89, 6.68, 1.2], [0.85, 9.04, 9.43]], "N": [[7.42, 9.62, 7.28], [0.16, 4.65, 1.19], [6.82, 5.04, 8.2], [1.92, 4.68, 3.94], [1.52, 9.07, 5.17], [8.74, 6.23, 9.77], [10.56, 8.56, 9.99], [8.73, 6.09, 1.94], [9.58, 4.4, 7.85], [4.59, 5.75, 7.47], [10.53, 6.69, 7.75], [7.99, 0.71, 2.28], [7.87, 9.55, 9.91], [3.4, 10.8, 1.2], [6.85, 7.67, 8.78], [0.81, 8.93, 7.9], [4.77, 3.61, 9.72], [6.05, 7.23, 6.1], [5.13, 2.74, 7.46], [5.17, 0.66, 3.24], [9.47, 3.27, 1.77], [0.85, 0.37, 6.42], [1.45, 9.08, 2.24], [1.94, 9.59, 10.16], [1.46, 1.0, 9.19], [4.2, 0.65, 9.64], [2.84, 2.26, 2.51], [7.13, 0.74, 5.35], [2.74, 4.76, 10.97], [7.08, 7.31, 0.25], [0.71, 2.6, 4.65], [2.31, 7.17, 3.72], [3.06, 10.27, 7.57]], "O": [[4.45, 0.77, 5.88], [6.79, 2.8, 2.35], [8.06, 3.46, 9.88], [8.77, 2.08, 8.12], [5.28, 9.48, 10.82], [8.14, 9.24, 5.03], [3.64, 3.04, 5.03], [1.72, 6.84, 1.34], [0.11, 11.01, 3.84], [10.05, 0.22, 9.89], [9.38, 10.03, 1.04], [2.58, 2.32, 7.21], [8.63, 2.51, 4.21], [2.73, 10.9, 3.79], [11.02, 2.56, 7.51], [9.4, 0.75, 5.61], [7.15, 9.63, 1.6], [5.76, 0.97, 0.68], [0.23, 5.02, 6.15], [4.07, 5.71, 4.58], [3.17, 7.57, 6.01], [10.93, 2.56, 10.85], [0.81, 0.28, 0.78], [5.57, 9.63, 5.07], [6.72, 1.59, 9.25], [10.2, 4.95, 3.85], [0.57, 6.11, 10.09]], "Si": [[8.31, 4.79, 8.95], [0.12, 1.05, 5.06], [6.71, 8.76, 5.81], [1.88, 10.07, 0.84], [5.13, 1.98, 9.07], [6.18, 6.54, 7.68], [5.53, 0.23, 4.84], [0.41, 4.32, 4.68], [1.73, 9.93, 6.69], [0.33, 1.05, 10.46], [6.77, 9.02, 0.15], [10.31, 6.9, 9.58], [2.77, 10.85, 9.06], [2.43, 3.02, 3.9], [8.18, 10.57, 6.03], [4.66, 10.97, 0.09], [6.31, 1.24, 2.16], [1.23, 1.55, 7.61], [3.49, 0.77, 2.66], [1.39, 9.99, 3.71], [9.48, 9.84, 10.45], [8.36, 2.37, 2.57], [3.95, 2.22, 6.35], [4.4, 6.52, 5.94], [1.37, 5.56, 0.41], [5.23, 4.3, 8.15], [9.86, 4.91, 2.26]]}}, "density": {"method": "The volume that VASP's r²SCAN+rVV10 gave after the learned potential's quench.", "known_error": "It was 4% from the measured density (root mean square) in 45 oxide glasses and dense films.", "g_per_cm3": 2.24}, "thermal_conductivity": {"method": "Calculated by the harmonic theory of Allen and Feldman, in r²SCAN+rVV10 without spin, by our plane-wave PAW DFT code. That relaxed the cell's atoms again at its volume, to 0.003 eV/Å, and found its force constants by perturbation theory, at 500 eV and Γ. They were interpolated to 4×4×4 wavevectors, with the long-ranged forces of the Born charges. A mode's diffusivity sums its couplings to the others by the heat flux, and we gave that sum's delta function a Gaussian's standard deviation of 1.9 meV, which is four spacings of the lower half of the modes. The modes have Bose–Einstein statistics, and the structure is frozen at every temperature. Anharmonicity, the long free paths of sound waves, any electrons' heat and a film's interfaces are left out.", "known_error": "It usually reads low, and it failed its check on films. For about 55 bulk oxide glasses at room temperature, it gave a median 0.8 of the measured value, and 0.65 to 1.1 for eight in ten. About a quarter of those were measured as diffusivities, which we multiplied by our own heat capacities. For 19 oxide and nitride films the median was 0.8 too, but that range was 0.5 to 1.6, and it predicted the changes between one laboratory's films no better than assuming none. In–Zn and In–Ga–Zn oxides read 0.45 to 0.75, and no oxide of Hf or Zr could be checked. Other temperatures are nearly unchecked, and the cold values can be much lower still, as Si₃N₄'s was at 100 K.", "at_300_k_w_per_m_k": 0.881, "along_x_y_and_z_at_300_k_w_per_m_k": [0.903, 0.94, 0.799], "by_temperature_w_per_m_k": {"100 K": 0.365, "150 K": 0.55, "200 K": 0.691, "250 K": 0.798, "300 K": 0.881, "400 K": 0.996, "500 K": 1.07, "600 K": 1.12}}, "dielectric_response": {"method": "Perturbation theory in r²SCAN+rVV10 by our DFT code, on a shifted 2×2×2 mesh, with the ions' part from the harmonic modes at Γ. One soft mode can dominate that part in a cell.", "known_error": "These weren't themselves checked against measurements. In 356 oxide cells both constants were a median 2% above those of a method in VASP, whose static constant erred by about 25% against measured oxides. That one was 1.6 to 1.8 times too high for five of nine films with much La or Zr, and only 0.4 to 0.6 of the four highest measured constants, those of Nb₂O₅, SrTa₂O₆, LaLuO₃ and a bismuth borate.", "electronic_dielectric_constant": 2.83, "static_dielectric_constant": 4.87, "mean_born_charges_e": {"B": 2.05, "N": -2.08, "O": -1.74, "Si": 3.15}}, "notes_on_the_results": {"caution": ["In this cell, as last relaxed in r²SCAN+rVV10 by our DFT code, boron has only two neighbours within 2 Å at 3 of 15 sites. The learned potential's fast quench often leaves such atoms, which a real glass needn't have. In r²SCAN+rVV10, cells with them typically have a harmonic mode at 1,800 to 2,100 cm⁻¹, which cells without them lack."]}, "run_times": ["r²SCAN+rVV10 relaxation, perturbation theory with a field and Allen–Feldman sums in our DFT code (102 atoms): 467 s on 16 vCPUs (AMD EPYC)."]}